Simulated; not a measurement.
{"formula": "BaPdAs2", "space_group": "Cmcm", "property": "Seebeck coefficient against doping and temperature", "of": {"carriers": "holes"}, "method": {"name": "Boltzmann equation at a constant relaxation time, on r²SCAN's bands with spin–orbit coupling", "program": "The DFT code and BoltzTraP2 26.3.1", "known_error": "In our tests on six undoped semimetals at 300 K, it had the wrong sign in four, and missed the measured coefficients by 9 to 177 μV/K. In later tests with the DFT code on ScAs and WSi₂, whose bands overlap by over 1 eV, it had the right signs, and missed their small coefficients by up to 7 μV/K. Our only test on a doped crystal whose bands overlap by over 0.1 eV in r²SCAN was Cu₃SbSe₄, which is really a semiconductor, and there it missed measured coefficients by up to 340 μV/K. Our checks add no k-points between the lines that a note describes, so a value can occasionally be off by several times what they show, above all where many bands cross near an edge, as in a supercell."}, "notes": ["Each mass is that of one parabolic band with as many holes and the same conductivity or Seebeck coefficient. Those are of the holes alone, and count the undoped crystal's own among them.", "The values without an axis are for grains of all orientations side by side.", "While one sign of carrier conducts, the coefficient depends on how the relaxation time changes with energy, and not on its length. The second set of values has scattering in proportion to the density of states, which in doped crystals missed measurements by more, nearly always falling short, and sometimes had the wrong sign. Among undoped semimetals it had the measured sign in CoSi, NbP, NbAs, TaAs and ScAs, but on r²SCAN's bands not in Fe₂VAl.", "Doping only moves the Fermi level in the static crystal's bands, which is crude at 10²¹ per cm³. Phonon drag and polarons are left out, and whether the crystal can be so doped or so heated isn't calculated."], "caution": "Some of these results are doubtful; see the notes after them.", "structure": {"cell": {"a": 4.727, "b": 17.349, "c": 4.608}, "sites": [["Ba", "4c", 0, 0.1055, 0.25], ["Pd", "4c", 0, 0.3126, 0.25], ["As", "4c", 0, 0.4619, 0.25], ["As", "4c", 0, 0.7498, 0.25]], "relaxed_in": "r²SCAN", "starting_structure": "a calculated one from the Materials Project"}, "values": {"net_doping_per_cm3": [1e+18, 1e+19, 1e+20, 1e+21], "seebeck_coefficient_microvolt_per_K": {"300 K": [4, 4, 4, 2], "600 K": [1, 1, 1, 0], "900 K": [-5, -5, -5, -5]}, "seebeck_coefficient_with_scattering_by_density_of_states_microvolt_per_K": {"300 K": [-7, -7, -7, -11], "600 K": [-13, -13, -13, -19], "900 K": [-16, -16, -17, -23]}, "seebeck_coefficient_by_axis_microvolt_per_K": {"a": {"300 K": [19, 19, 19, 14], "600 K": [23, 23, 24, 20], "900 K": [18, 18, 19, 19]}, "b": {"300 K": [-7, -7, -7, -6], "600 K": [-11, -11, -11, -10], "900 K": [-12, -12, -12, -12]}, "c": {"300 K": [-4, -5, -5, -7], "600 K": [-12, -12, -12, -16], "900 K": [-20, -20, -21, -23]}}, "conductivity_over_relaxation_time_1e18_per_ohm_m_s": {"300 K": [270, 270, 270, 280], "600 K": [270, 270, 270, 280], "900 K": [280, 280, 280, 270]}, "conductivity_over_relaxation_time_by_axis_1e18_per_ohm_m_s": {"a": {"300 K": [300, 300, 310, 360], "600 K": [300, 310, 310, 350], "900 K": [310, 310, 320, 340]}, "b": {"300 K": [77, 77, 77, 72], "600 K": [78, 77, 77, 73], "900 K": [78, 77, 77, 74]}, "c": {"300 K": [440, 440, 440, 410], "600 K": [440, 440, 430, 410], "900 K": [440, 440, 430, 410]}}, "undoped_seebeck_coefficient_microvolt_per_K": {"300 K": 4, "600 K": 1, "900 K": -5}, "undoped_seebeck_coefficient_with_scattering_by_density_of_states_microvolt_per_K": {"300 K": -7, "600 K": -13, "900 K": -16}, "undoped_seebeck_coefficient_by_axis_microvolt_per_K": {"a": {"300 K": 19, "600 K": 23, "900 K": 18}, "b": {"300 K": -7, "600 K": -11, "900 K": -12}, "c": {"300 K": -4, "600 K": -12, "900 K": -20}}, "undoped_conductivity_over_relaxation_time_1e18_per_ohm_m_s": {"300 K": 270, "600 K": 270, "900 K": 280}, "undoped_conductivity_over_relaxation_time_by_axis_1e18_per_ohm_m_s": {"a": {"300 K": 300, "600 K": 300, "900 K": 310}, "b": {"300 K": 77, "600 K": 78, "900 K": 78}, "c": {"300 K": 440, "600 K": 440, "900 K": 440}}, "undoped_carriers_of_each_sign_per_cm3": {"300 K": 2.2e+21, "600 K": 2.2e+21, "900 K": 2.3e+21}, "fermi_level_below_the_valence_band_top_eV": {"300 K": [0.83, 0.83, 0.84, 0.91], "600 K": [0.83, 0.83, 0.84, 0.9], "900 K": [0.82, 0.82, 0.83, 0.9]}, "conductivity_mass_in_electron_masses": {"300 K": [0.42, 0.42, 0.42, 0.44], "600 K": [0.43, 0.43, 0.43, 0.46], "900 K": [0.45, 0.45, 0.46, 0.49]}, "seebeck_mass_in_electron_masses": {"300 K": [1.2, 1.2, 1.2, 0.99], "600 K": [1.0, 1.0, 1.0, 0.85], "900 K": [0.88, 0.88, 0.87, 0.79]}, "highest_power_factor_over_relaxation_time_1e10_W_per_m_K2_s": {"300 K": null, "600 K": 0.058}, "doping_at_that_power_factor_per_cm3": {"300 K": null, "600 K": 3e+20}, "seebeck_coefficient_at_that_power_factor_microvolt_per_K": {"300 K": null, "600 K": 1}, "overlap_of_these_bands_eV": 1.29}, "ground_state": {"method": "r²SCAN", "program": "dft", "energy_above_hull_meV_per_atom": 0, "magnetic_order": "none"}, "notes_on_the_results": {"notes": ["The undoped crystal's own electrons and holes change the coefficient by 10 μV/K or more up to 10²¹ per cm³ at 300 K, up to 10²¹ at 600 K and up to 10²¹ at 900 K, and the second set's often at heavier doping and lower temperature too. Those values, of which some even have their sign reversed, hang on the overlap, and on giving electrons and holes the same relaxation time. r²SCAN can close a real gap.", "The bands have an overlap of 1.29 eV, against an overlap of 1.28 eV without spin–orbit coupling. A narrow gap or an overlap can change much with the method, and these results with it.", "Within 0.3 eV of their top, the valence bands have maxima at a point near k = (0.12, 1, 0) (2 valleys) and at a point near k = (0, 0.26, 0) (2 valleys, 0.11 eV lower). Here k is in the reciprocal axes of the conventional cell. Valleys with a barrier of under 15 meV between them count as one. Where two bands cross, the interpolation can make the crossing look like a valley.", "The sums count the calculated bands' states within 1.2 eV of the band edges, with BoltzTraP2's limit on the Fermi function's argument (fd._FD_XMAX) set to 60. For the second set, our script finds the mean squared velocity at each energy in bins of 0.005 meV, on up to eight randomly shifted k-meshes.", "BoltzTraP2 interpolated the bands from 1,871 k-points that symmetry leaves distinct, and misses further points in and around the overlap by about 10 meV. The crystal's lattice planes lie up to 8.7 Å apart, so each k-point near a band edge was put on a line of 16 across the zone, at right angles to those planes. As a check, the sums were repeated with lines of half as many, and with a Fourier series that is smoother from one line to the next, and on a coarser mesh of the interpolated bands, each time with other random shifts. That changes the given tables of Seebeck coefficients and conductivities by 1% or less, with a coefficient's size taken as at least 86 μV/K and at most 500. Any that it changes by over 5%, or doesn't give, is null, as is an axis's coefficient wherever its conductivity is. So is any mass or power factor that rests on one, or itself changes by over 10%, or whose best doping isn't settled.", "If the real crystal has a gap, even HSE06 may leave it too narrow or closed, since the structure was relaxed without one, which can move the bonds that set it.", "The undoped values hang on the overlap, and the coefficient above all on the assumption that electrons and holes have the same relaxation time. At 300 and 600 K the two sets disagree even in its sign, so the bands alone don't settle it.", "The highest power factor is sought among the dopings of 10¹⁷ to 10²¹ per cm³ that give the coefficient the carriers' own sign, and leave the Fermi level within 0.5 eV of the overlap. At 900 K there is no such doping. At 600 K its coefficient is under 100 μV/K in size, so the carriers' own conduction of heat would leave a poor thermoelectric."]}, "run_times": {"this_property": ["r²SCAN+SOC single point with band energies, 9 runs (8 atoms, 270 k-points): from 25 s (bands at 48 k-points) to 2.8 min (bands at 217 k-points) on 16 vCPUs, summing to 15 min.", "BoltzTraP2, band interpolation and Boltzmann transport, 4 runs (8 atoms, 9 bands): from 65 s to 2.5 min (both of those: 1,871 irreducible k-points) on 4 vCPUs (AMD EPYC), summing to 7.1 min.", "BoltzTraP2, band interpolation and search for valleys (8 atoms, 9 bands, 788 irreducible k-points): 33 s on 4 vCPUs (AMD EPYC).", "Together these used 4.4 vCPU-hours."]}}